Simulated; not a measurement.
{"formula": "KUO3", "space_group": "Pm-3m", "property": "lattice thermal conductivity", "of": {"temperature_K": 300}, "method": {"name": "the phonons' Boltzmann equation by relaxation times, with three-phonon and isotope scattering but none by spins, and wave-like tunnelling between branches, on forces from r²SCAN+U", "program": "The DFT code and phono3py 4.13, with our own scripts for the force constants", "known_error": "In our tests near 300 K, some in PBEsol, crystals that were too anharmonic for this method or had imaginary modes came out at 0.3 to 4 times the measured value."}, "notes": ["The crystal is taken as perfectly ordered, and any mixing of its elements on one kind of site, as in a solid solution, would usually lower the conductivity, and greatly if their masses differ widely.", "The forces are those of the antiferromagnetic state that was calculated, at 0 K. Heat that the spins carry is left out, and so is their scattering of phonons. That scattering would lower the lattice's part, above all where the spins are disordered. In our test at 300 K, MnF₂, MnO and MnTe, and NiO and Fe₂O₃ with a U, came out at 0.7 to 1.4 times their measured conductivities, but Cr₂O₃ at 3.4 times.", "The vibrations are calculated without spin–orbit coupling, which can shift them with such heavy atoms.", "The remaining notes are on the crystal's structure and ground state.", "The ground state's moments on uranium are the spins alone, without the orbital moments that spin–orbit coupling brings. The real moments on uranium, and their order, may be quite different, or they may vanish.", "In our tests on UO₂, CeO₂ and CeF₃, the gap in r²SCAN+U was about 1 to 3 eV too narrow (against the measured gaps in Chen and Kaltsoyannis, J. Phys. Chem. C 126, 11426, 2022; Lukens et al., Chemical Science, 2023; and Itoh et al., Journal of Luminescence, 2009).", "With spin–orbit coupling a gap in r²SCAN+U is usually too narrow, so it needn't be nearer the real one than the gap without.", "r²SCAN+U can choose the wrong magnetic order, or give one to a crystal that really has none."], "caution": "Some of these results are doubtful; see the notes after them.", "values": {"conductivity_W_per_m_K": null}, "structure": {"cell": {"a": 4.308}, "sites": [["K", "1a", 0, 0, 0], ["U", "1b", 0.5, 0.5, 0.5], ["O", "3c", 0, 0.5, 0.5]], "relaxed_in": "r²SCAN+U (U = 1 eV on uranium)", "starting_structure": "a calculated one from the Materials Project"}, "ground_state": {"method": "r²SCAN+U", "program": "dft", "energy_above_hull_meV_per_atom": 0, "magnetic_order": "antiferromagnetic"}, "notes_on_the_results": {"notes": ["The conductivity isn't settled, since the fitted force constants give imaginary phonons, among them one of 11i cm⁻¹ at R (in the Brillouin zone of Pm-3m), with 100% of its kinetic energy on O, so the crystal may be unstable at 0 K in this method, though the error from the fit or the k-points can be as large in a soft mode.", "With the imaginary modes simply left out, phono3py gives 4.3 W/(m K) at 300 K, as a mean over directions. That is by relaxation times and tunnelling, and without four-phonon scattering. It may be far off, and counts as no value. In our test in DFT, five real crystals with modes of up to 110i cm⁻¹ came out at 0.3 to 1.9 times their measured conductivities.", "In its harmonic spectrum, by frozen waves, a mode at Γ or on the zone's boundary is too soft, beside the calculation's noise, to be sure of its frequency or that it's real."]}, "run_times": {"this_property": ["Drawing of randomly displaced supercells: 1 s on 4 vCPUs (AMD EPYC).", "r²SCAN+U single point, 34 runs (spin-polarised): from 44 s (30 atoms, 12 k-points) to 99 s (50 atoms, 2×2×2 k-mesh) on 16 vCPUs (AMD EPYC), summing to 36 min.", "r²SCAN+U single point, 16 runs (spin-polarised): from 1.8 min to 2.2 min (both of those: 30 atoms, 2×2×2 k-mesh) on 4 vCPUs, summing to 32 min.", "PBEsol+U single point, 5 runs (10 atoms, spin-polarised): from 4 s (3×3×3 k-mesh, light settings) to 16 s (6×6×6 k-mesh) on 4 vCPUs (AMD EPYC), summing to 39 s.", "PBEsol+U search for the lowest filling of the orbitals, 2 runs (10 atoms, 16 k-points, spin-polarised, light settings): 5 s each on 4 vCPUs (AMD EPYC).", "PBEsol+U relaxation (10 atoms, 4×4×4 k-mesh, spin-polarised, 4 steps): 18 s on 4 vCPUs (AMD EPYC).", "PBEsol+U single point with band energies, 2 runs (10 atoms, 6×6×6 k-mesh, spin-polarised): 13 s (bands at 2 k-points) and 19 s (bands at 32 k-points) on 4 vCPUs (AMD EPYC).", "PBEsol+U DFPT permittivity and Born charges with their ground state (10 atoms, 4×4×4 k-mesh, 4×4×4 k-mesh for the field's response in a reduced basis, 8×8×8 k-mesh for the sum of the electric susceptibility, spin-polarised): 1.7 min on 4 vCPUs (AMD EPYC).", "phono3py, harmonic phonons, after a fit of force constants to given forces (5 atoms, 2,197 q-points): 4 s on 16 vCPUs (Intel Xeon).", "phono3py, phonon Boltzmann transport by relaxation times with three-phonon scattering, after a fit of force constants to given forces (5 atoms, 2,197 q-points): 52 s on 16 vCPUs (AMD EPYC).", "Together these used 12 vCPU-hours."]}}